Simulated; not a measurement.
{"formula": "C6H4O2NCl", "space_group": "P-1", "property": "electric field gradients and quadrupole couplings", "method": {"name": "r²SCAN+rVV10", "program": "dft", "known_error": "In our tests on 74 crystals, 83 quadrupole couplings of various elements lay typically 10% from the measured ones, and within 25% four times in five, though small ones can be far off."}, "notes": ["The gradients are for atoms at rest. Vzz is the tensor's principal value of largest size. A coupling is the size of eQVzz/h, for the isotope's tabulated quadrupole moment Q (Stone, IAEA, INDC(NDS)-0833, 2021). A site's number counts its element's sites in the structure's order.", "Our tests had no ²H, and no ¹⁴N in a molecule. Where water or a CH₃, NH₃ or NH₄ group turns, a measured coupling is an average, and can be far smaller.", "The remaining notes are on the crystal's structure and ground state.", "In a crystal of molecules, the gap in r²SCAN+rVV10 was typically 35 to 45% narrower than by G₀W₀ in our tests."], "values": {"sites": {"C1": {"Vzz_1e21_V_per_m2": 3.68, "asymmetry": 0.77}, "C2": {"Vzz_1e21_V_per_m2": 1.92, "asymmetry": 0.74}, "C3": {"Vzz_1e21_V_per_m2": -3.09, "asymmetry": 0.24}, "C4": {"Vzz_1e21_V_per_m2": 3.54, "asymmetry": 0.68}, "C5": {"Vzz_1e21_V_per_m2": 4.41, "asymmetry": 0.18}, "C6": {"Vzz_1e21_V_per_m2": 2.49, "asymmetry": 0.38}, "H1": {"Vzz_1e21_V_per_m2": 2.24, "asymmetry": 0.16, "isotope": "2H", "quadrupole_coupling_size_MHz": 0.155, "highest_NQR_line_MHz": 0.122}, "H2": {"Vzz_1e21_V_per_m2": 2.77, "asymmetry": 0.05, "isotope": "2H", "quadrupole_coupling_size_MHz": 0.191, "highest_NQR_line_MHz": 0.146}, "H3": {"Vzz_1e21_V_per_m2": 2.68, "asymmetry": 0.03, "isotope": "2H", "quadrupole_coupling_size_MHz": 0.185, "highest_NQR_line_MHz": 0.14}, "H4": {"Vzz_1e21_V_per_m2": 2.88, "asymmetry": 0.06, "isotope": "2H", "quadrupole_coupling_size_MHz": 0.199, "highest_NQR_line_MHz": 0.152}, "O1": {"Vzz_1e21_V_per_m2": 12.4, "asymmetry": 0.13, "isotope": "17O", "quadrupole_coupling_size_MHz": 7.69, "highest_NQR_line_MHz": 2.3}, "O2": {"Vzz_1e21_V_per_m2": -12.9, "asymmetry": 0.42, "isotope": "17O", "quadrupole_coupling_size_MHz": 7.97, "highest_NQR_line_MHz": 2.31}, "N": {"Vzz_1e21_V_per_m2": -9.48, "asymmetry": 0.16, "isotope": "14N", "quadrupole_coupling_size_MHz": 4.68, "highest_NQR_line_MHz": 3.7}, "Cl": {"Vzz_1e21_V_per_m2": 33.9, "asymmetry": 0.17, "Vzz_axis": "towards a neighbouring C", "isotope": "35Cl", "quadrupole_coupling_size_MHz": 67.0, "highest_NQR_line_MHz": 33.7}}}, "structure": {"cell": {"a": 3.675, "b": 5.708, "c": 14.505, "alpha": 88.98, "beta": 91.83, "gamma": 102.46}, "sites": [["C", "2i", 0.0531, 0.3194, 0.3955], ["C", "2i", 0.0787, 0.1802, 0.3122], ["C", "2i", 0.104, 0.918, 0.1612], ["C", "2i", 0.0988, 0.0608, 0.694], ["C", "2i", 0.2783, 0.2904, 0.2371], ["C", "2i", 0.2905, 0.1574, 0.1589], ["H", "2i", 0.1946, 0.6842, 0.4903], ["H", "2i", 0.259, 0.1532, 0.6377], ["H", "2i", 0.4242, 0.4768, 0.24], ["H", "2i", 0.44, 0.2343, 0.0988], ["O", "2i", 0.1823, 0.7931, 0.5441], ["O", "2i", 0.2385, 0.5255, 0.4057], ["N", "2i", 0.0852, 0.1912, 0.7687], ["Cl", "2i", 0.1189, 0.7414, 0.0654]], "relaxed_in": "r²SCAN+rVV10", "starting_structure": "a measured one from the Crystallography Open Database"}, "ground_state": {"method": "r²SCAN+rVV10", "program": "dft", "energy_above_hull_meV_per_atom": 268, "magnetic_order": "none"}, "notes_on_the_results": {"notes": ["By Löwdin's projections, Cl's p orbital along the axis of Vzz holds 1.28 electrons, and the two across it 1.93 each on average. These counts move charge from anions to cations, so they compare only between sites with like neighbours, and to about 0.03 electron. In our tests such counts followed large changes of a gradient, but not always those of about 10%."]}, "run_times": {"this_property": ["r²SCAN+rVV10 single point with electric field gradients (28 atoms, 144 k-points): 11 s on 16 vCPUs (AMD EPYC).", "r²SCAN+rVV10 single point (28 atoms, 144 k-points): 24 s on 16 vCPUs (Intel Xeon).", "Together these used 9.3 vCPU-minutes."]}}